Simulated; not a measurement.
{"formula": "RbBiGeO4", "space_group": "P2_1/m", "property": "orbital make-up of the electronic states", "method": {"name": "r²SCAN, with Löwdin's projections of the states", "program": "our DFT code", "known_error": "In our tests on 61 crystals, our DFT code and VASP agreed within 0.05 eV on a centre and 1 point on a share nine times in ten, but another choice of orbitals often changes a share by 10 to 60% of itself, and typically moves a centre by 0.1 eV, or by 0.3 for an early metal's d and 0.7 for a metal's p."}, "notes": ["Our DFT code projects the states on free atoms' orbitals, made orthogonal by Löwdin's method, and our own script averages over energy, so counts and shares are approximate.", "A shell's centre is the mean energy of the middle 80% of its filled states, over all its element's atoms, and its marks are the means around their 10% and 90% points. Its count includes its share of the bonds, so a formally empty shell has one too.", "What a shell has below the lowest energy that is counted, as in the 2s bands of N, O and F, is left out, so its count can be short.", "Energies are from the valence-band top, and states are counted down to −12 eV, or −17 for Rb 4p, Bi 6s and Ge 4s. A shell may have gaps between its marks, so its centre is a mean and needn't be a level. Weight in a distant band can pull a mark far out, and the centre too.", "The shares of the highest filled and the lowest empty state are means over any states that are degenerate with them. Those within 0.3 eV can differ, since a flatter band nearby can outweigh that state.", "The rest of the states lies in shells that aren't named, such as most elements' outer s, or in no orbital, as between the atoms. Most metals' empty p shells aren't projected on, so their neighbours' counts and shares take in part of that weight.", "These states are calculated without spin–orbit coupling, which would split Bi 6p and Rb 4p.", "The remaining notes are on the crystal's structure and ground state.", "With spin–orbit coupling a gap in r²SCAN is usually too narrow, so it needn't be nearer the real one than the gap without."], "values": {"filled_shells": {"Rb 4p": {"electrons_per_atom": 6.0, "centre_eV": -9.08, "lower_mark_eV": -9.2, "upper_mark_eV": -8.9}, "Bi 6s": {"electrons_per_atom": 1.7, "centre_eV": -8.2, "lower_mark_eV": -9.6, "upper_mark_eV": -0.9}, "Bi 6p": {"electrons_per_atom": 1.4, "centre_eV": -3.3, "lower_mark_eV": -5.0, "upper_mark_eV": -1.4}, "Ge 4s": {"electrons_per_atom": 0.6, "centre_eV": -6.53, "lower_mark_eV": -9.0, "upper_mark_eV": -5.7}, "Ge 4p": {"electrons_per_atom": 1.0, "centre_eV": -3.83, "lower_mark_eV": -5.4, "upper_mark_eV": -2.2}, "O 2p": {"electrons_per_atom": 5.0, "centre_eV": -2.2, "lower_mark_eV": -5.2, "upper_mark_eV": -0.6}}, "shares_within_0.3_eV_of_the_valence_band_top_percent": {"O 2p": 82, "Bi 6s": 11, "Bi 6p": 3, "the rest": 3}, "shares_within_0.3_eV_of_the_conduction_band_bottom_percent": {"Bi 6p": 61, "O 2p": 17, "Ge 4p": 3, "Ge 4s": 1, "Bi 6s": 1, "the rest": 17}, "shares_of_the_highest_filled_state_percent": {"O 2p": 84, "Bi 6s": 12, "Bi 6p": 2, "the rest": 2}, "shares_of_the_lowest_empty_state_percent": {"Bi 6p": 62, "O 2p": 19, "Ge 4p": 2, "Ge 4s": 1, "the rest": 16}}, "structure": {"cell": {"a": 6.303, "b": 5.892, "c": 7.606, "beta": 110.43}, "sites": [["Rb", "2e", 0.1987, 0.25, 0.4569], ["Bi", "2e", 0.2769, 0.25, 0.9864], ["Ge", "2e", 0.7652, 0.25, 0.8238], ["O", "2e", 0.9288, 0.25, 0.683], ["O", "2e", 0.9726, 0.25, 0.0555], ["O", "4f", 0.4132, 0.5119, 0.1974]], "relaxed_in": "r²SCAN", "starting_structure": "a calculated one from the Alexandria database"}, "ground_state": {"method": "r²SCAN", "program": "our DFT code", "energy_above_hull_meV_per_atom": 25, "magnetic_order": "none"}, "notes_on_the_results": {"notes": ["The highest energy at which Rb 4p holds most of the states is −8.89 eV, and the next band begins 2.10 eV above that.", "The remaining notes are on the crystal's structure and ground state.", "Without spin–orbit coupling, a wide gap in r²SCAN of an oxide of Bi is typically within about 10% of the measured edge of absorption."]}, "run_times": {"this_property": ["Our DFT code, r²SCAN single point with density of states (14 atoms, 100 k-points, 800-point k-mesh for the density of states): 43 s on 16 vCPUs (Intel Xeon)."]}}